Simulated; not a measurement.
{"formula": "Sc2RuZn3", "space_group": "R-3m", "property": "surface energy and work function", "of": {"face": "(0 1 -1 2)", "terminations": ["2 Zn, with Sc at 0.90 Å beneath it as cut", "Sc, with RuZn at 0.93 Å beneath it as cut"]}, "method": {"name": "r²SCAN on a slab", "program": "dft", "known_error": "In our r²SCAN tests, work functions were 0.2 eV too low on average and up to 0.7 (37 faces of 16 crystals), and five elements' mean surface energies within 21% of measurement; compounds' are untested."}, "notes": ["The surface stress is rough: in our test on one face of a metal, it went from 0.8 to 1.9 N/m with the mesh and the thickness.", "The slab's two sides differ, so its energy and stress are their means, and any pair of numbers is in the order of the terminations.", "The slab is bare and stoichiometric. A learned potential (PET-OMat) chose its cut and starting positions, from which r²SCAN relaxed it, with its middle held. A reconstruction may have been missed, and no other thickness was tried."], "structure": {"cell": {"a": 5.074, "c": 13.049}, "sites": [["Sc", "6c", 0, 0, 0.3729], ["Ru", "3a", 0, 0, 0], ["Zn", "9d", 0.5, 0, 0.5]], "relaxed_in": "r²SCAN", "starting_structure": "a calculated one from the Alexandria database", "slab": {"atoms": 24, "thickness_A": 14.6, "surface_cell": {"a": 5.07, "b": 5.24, "gamma": 90.0}}}, "values": {"mean_surface_energy_J_per_m2": 1.65, "work_function_eV": [4.04, 3.21], "mean_tensile_surface_stress_averaged_over_directions_N_per_m": 1.3, "outer_atoms_move_out_from_slab_middle_A": [{"Zn": -0.13}, {"Sc": -0.16}]}, "ground_state": {"method": "r²SCAN", "program": "dft", "energy_above_hull_meV_per_atom": 6, "magnetic_order": "none"}, "notes_on_the_results": {"notes": ["The cut breaks 30.1 Sc–Zn (3.03 to 3.06 Å), 7.5 Ru–Zn (2.62 Å), 7.5 Sc–Ru (2.97 Å), 7.5 Sc–Sc (3.11 Å) and 7.5 Zn–Zn (2.54 Å) bonds per nm², for the two new faces together.", "Another cut of this face gives 1.63 J/m²."]}, "run_times": {"this_property": ["The learned potential PET-OMat, first guess at the structure, which DFT may not use (6 atoms): 6 s on 4 vCPUs (AMD EPYC).", "The learned potential PET-OMat, screening and relaxations of candidate slabs, 4 runs (at most 112 atoms): from 54 s (1 face) to 2.5 min (12 faces) on 16 vCPUs, summing to 5.4 min.", "r²SCAN relaxation in a fixed cell, 6 runs (cell with vacuum): from 24 s (24 atoms, 64 k-points, 5 steps) to 5.4 min (48 atoms, 35 k-points, 11 steps) on 16 vCPUs, summing to 11 min.", "r²SCAN single point, 6 runs (cell with vacuum): from 28 s (24 atoms, 121 k-points) to 3.2 min (48 atoms, 77 k-points) on 16 vCPUs, summing to 7.7 min.", "r²SCAN single point, 2 runs (6 atoms): 47 s (1,815 k-points) and 97 s (2,178 k-points) on 4 vCPUs (Intel Xeon).", "r²SCAN single point, 2 runs: 54 s (6 atoms, 1,936 k-points) and 1.9 min (12 atoms, 1,188 k-points) on 4 vCPUs (Intel Xeon 6975P-C).", "r²SCAN single point (12 atoms, 1,232 k-points): 9 s on one H100 GPU.", "Together these used 6.9 vCPU-hours and 9 s of an H100.", "These runs were for 6 cuts of its faces together."]}}